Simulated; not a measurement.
{"formula": "LuAg2", "space_group": "I4/mmm", "property": "relaxed structure and ground state", "method": {"name": "BEEF-vdW", "program": "VASP 6.6.1", "in_general": "The crystal is relaxed with density functional theory in VASP, a plane-wave PAW code, using BEEF-vdW, a nonlocal van der Waals functional that was trained on molecules, solids and surfaces, with spin. DFT starts from a learned potential's guess (PET-MAD or PET-OMat) where that lies near the starting structure, and from the starting structure too where the guess goes far. A few collinear magnetic orders are tried wherever a moment survives, and the relaxation keeps the starting symmetry unless such an order lowers it. All this is at 0 K, for perfectly ordered crystals, without zero-point energy, spin–orbit coupling or a Hubbard U. VASP gives the energies, forces and stresses, and our own optimiser moves the atoms and the cell, with the stress corrected for the finite cutoff."}, "structure": {"cell": {"a": 3.707, "c": 9.309}, "sites": [["Lu", "2a", 0, 0, 0], ["Ag", "4e", 0, 0, 0.3317]], "relaxed_in": "BEEF-vdW", "starting_structure": "a calculated one from the Materials Project", "before_relaxation": {"space_group": "I4/mmm", "cell": {"a": 3.638, "c": 9.055}, "sites": [["Lu", "2a", 0, 0, 0], ["Ag", "4e", 0, 0, 0.3316]]}}, "values": {"volume_Å3_per_atom": 21.32, "density_g_per_cm3": 10.15, "formation_energy_eV_per_atom": -0.284, "band_gap_eV": 0.0, "magnetic_order": "none"}, "notes_on_the_results": {"notes": ["Relaxed LuAg₂: space group I4/mmm, 3 atoms in the primitive cell, 21.32 Å³ per atom, 10.15 g/cm³", "Neighbours: Lu has 10 Ag (8 at 3.05 and 2 at 3.09 Å). Ag has 5 Ag (4 at 3.03 and 1 at 3.13 Å) and 5 Lu (4 at 3.05 and 1 at 3.09 Å). The shortest Lu–Lu distance is 3.71 Å.", "Formation energy: −0.284 eV per atom, from hcp Lu (space group P6_3/mmc) and fcc Ag (space group Fm-3m).", "Magnetism: no moments. No lower state came from starting with parallel spins.", "Band gap (BEEF-vdW): none, so it is a metal. The density of states at the Fermi level, averaged over about 0.1 eV, is 0.37 per eV per atom."]}, "run_times": {"this_calculation": ["VASP, BEEF-vdW single point, 3 runs (3 atoms, light settings): from 25 s (400 k-points) to 45 s (400 k-points, spin-polarised) on 16 vCPUs (AMD EPYC), summing to 99 s.", "The learned potential PET-OMat, finite-difference Hessian to precondition DFT's relaxation, 2 runs (3 atoms): 8 to 10 s each on 4 vCPUs (Intel Xeon).", "VASP, BEEF-vdW relaxation, 2 runs (3 atoms): 69 s (288 k-points, 3 steps) and 3.4 min (1,600 k-points, 4 steps) on 16 vCPUs.", "VASP, BEEF-vdW single point with band energies (3 atoms, 864 k-points, bands at 153 k-points): 87 s on 16 vCPUs (AMD EPYC).", "Together these used 2.1 vCPU-hours."]}}